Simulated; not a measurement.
{"series": "the step X–H + HCl → X–Cl + H₂ (X is the site's own atom), at the dangling bonds in a stack of SiO₂ on Si(001) (model 3)", "what_changes": "the site", "about": "These values are gathered from the members' own records, and the series may have further members that aren't given here. A pair of members is compared in the methods that have both. The methods disagree on it if two put it in opposite orders, each by more than any stated margin, and it's otherwise too close to tell if one is within that margin. Signs are counted likewise. A percentage is null where the mean size is within the margin. Agreement between methods doesn't show that they're right.", "quantities": [{"quantity": "the barrier from the start, in eV", "methods_and_checks": ["Plane-wave PAW DFT, with waves that fade out about a cutoff of 510 eV and end at 561, the one k-point (¼, ¼, ¼) and 0.01 eV of Gaussian smearing. A learned potential proposed each route, and r²SCAN and HSE06 each relaxed its ends and its elastic band, unless a member's note says otherwise. The other hybrids are single points on HSE06's path, and the other functionals on r²SCAN's. Each member has its own lowest route, so the partner atoms can differ, as well as what the series changes. A route has a start and an end. Each is this route's own local minimum, with the reactants or the products side by side, and their lowest form can lie well under it. A site alone was relaxed once from the clean stack's structure, with no search for lower forms. Against 10 measured activation energies of H₂'s reaction with dangling bonds and of the H's loss, with zero-point terms, HSE06 was 0.35 eV off on average (16% of their size). That missed our marks, but beat predicting no change between like cases. The others' mean misses were: HISS 0.36 eV (17%), r²SCAN 0.39 eV (18%). At the Si and Ge of a channel, its barriers counted from H₂ in the gas were on average 0.33 eV too low (21%), and its energies to free an H atom 0.48 eV too high (18%). Some of the measured barriers count from H₂ dissolved in the oxide, which could move that first error by 0.1 eV (6%) either way. Those are all in Si, SiGe, SiC or SiO₂, and no other material's, passivant's or step's energy was checked. On SiO₂ on Si(001) (model 3): The disorder of so small a cell leaves a built-in field of about 0.5 V/nm in the film, in HSE06, which shifts its levels with depth."], "members": [{"member": "a dangling bond on Si, backed by three O, at H113, 3.6 Å into the amorphous SiO₂ from interface 2, Si(001) under SiO₂", "HSE06": 1.67, "HISS": 1.85, "r²SCAN": 1.58, "r²SCAN+rVV10": 1.57, "RPBE": 1.48}, {"member": "a dangling bond on Si, backed by three Si (a centre of the Pb family), at H106, 0.9 Å into the Si from interface 1, Si(001) under SiO₂", "HSE06": 0.95, "HISS": 1.09, "r²SCAN": 0.87, "r²SCAN+rVV10": 0.87, "RPBE": 0.81}], "agreement": {"margin": 0.05, "all methods": {"on_each_member's_sign": {"agree": 2, "disagree": 0}, "on_each_pair's_order": {"agree": 1, "disagree": 0}}, "HISS against HSE06": {"on_each_member's_sign": {"agree": 2, "disagree": 0}, "on_each_pair's_order": {"agree": 1, "disagree": 0}, "mean_difference": 0.16, "mean_absolute_difference_as_percent_of_the_mean_size": 12.2, "mean_absolute_difference_in_changes_between_members_as_percent_of_their_mean_size": 5.6}, "r²SCAN against HSE06": {"on_each_member's_sign": {"agree": 2, "disagree": 0}, "on_each_pair's_order": {"agree": 1, "disagree": 0}, "mean_difference": -0.085, "mean_absolute_difference_as_percent_of_the_mean_size": 6.5, "mean_absolute_difference_in_changes_between_members_as_percent_of_their_mean_size": 1.4}, "r²SCAN+rVV10 against HSE06": {"on_each_member's_sign": {"agree": 2, "disagree": 0}, "on_each_pair's_order": {"agree": 1, "disagree": 0}, "mean_difference": -0.09, "mean_absolute_difference_as_percent_of_the_mean_size": 6.9, "mean_absolute_difference_in_changes_between_members_as_percent_of_their_mean_size": 2.8}, "RPBE against HSE06": {"on_each_member's_sign": {"agree": 2, "disagree": 0}, "on_each_pair's_order": {"agree": 1, "disagree": 0}, "mean_difference": -0.165, "mean_absolute_difference_as_percent_of_the_mean_size": 12.6, "mean_absolute_difference_in_changes_between_members_as_percent_of_their_mean_size": 6.9}}}, {"quantity": "the reverse barrier, in eV", "methods_and_checks": ["Plane-wave PAW DFT, with waves that fade out about a cutoff of 510 eV and end at 561, the one k-point (¼, ¼, ¼) and 0.01 eV of Gaussian smearing. A learned potential proposed each route, and r²SCAN and HSE06 each relaxed its ends and its elastic band, unless a member's note says otherwise. The other hybrids are single points on HSE06's path, and the other functionals on r²SCAN's. Each member has its own lowest route, so the partner atoms can differ, as well as what the series changes. A route has a start and an end. Each is this route's own local minimum, with the reactants or the products side by side, and their lowest form can lie well under it. A site alone was relaxed once from the clean stack's structure, with no search for lower forms. Against 10 measured activation energies of H₂'s reaction with dangling bonds and of the H's loss, with zero-point terms, HSE06 was 0.35 eV off on average (16% of their size). That missed our marks, but beat predicting no change between like cases. The others' mean misses were: HISS 0.36 eV (17%), r²SCAN 0.39 eV (18%). At the Si and Ge of a channel, its barriers counted from H₂ in the gas were on average 0.33 eV too low (21%), and its energies to free an H atom 0.48 eV too high (18%). Some of the measured barriers count from H₂ dissolved in the oxide, which could move that first error by 0.1 eV (6%) either way. Those are all in Si, SiGe, SiC or SiO₂, and no other material's, passivant's or step's energy was checked. On SiO₂ on Si(001) (model 3): The disorder of so small a cell leaves a built-in field of about 0.5 V/nm in the film, in HSE06, which shifts its levels with depth."], "members": [{"member": "a dangling bond on Si, backed by three O, at H113, 3.6 Å into the amorphous SiO₂ from interface 2, Si(001) under SiO₂", "HSE06": 2.06, "HISS": 2.25, "r²SCAN": 2.07, "r²SCAN+rVV10": 2.08, "RPBE": 1.86}, {"member": "a dangling bond on Si, backed by three Si (a centre of the Pb family), at H106, 0.9 Å into the Si from interface 1, Si(001) under SiO₂", "HSE06": 1.68, "HISS": 1.83, "r²SCAN": 1.68, "r²SCAN+rVV10": 1.68, "RPBE": 1.59}], "agreement": {"margin": 0.05, "all methods": {"on_each_member's_sign": {"agree": 2, "disagree": 0}, "on_each_pair's_order": {"agree": 1, "disagree": 0}}, "HISS against HSE06": {"on_each_member's_sign": {"agree": 2, "disagree": 0}, "on_each_pair's_order": {"agree": 1, "disagree": 0}, "mean_difference": 0.17, "mean_absolute_difference_as_percent_of_the_mean_size": 9.1, "mean_absolute_difference_in_changes_between_members_as_percent_of_their_mean_size": 10.5}, "r²SCAN against HSE06": {"on_each_member's_sign": {"agree": 2, "disagree": 0}, "on_each_pair's_order": {"agree": 1, "disagree": 0}, "mean_difference": 0.005, "mean_absolute_difference_as_percent_of_the_mean_size": 0.3, "mean_absolute_difference_in_changes_between_members_as_percent_of_their_mean_size": 2.6}, "r²SCAN+rVV10 against HSE06": {"on_each_member's_sign": {"agree": 2, "disagree": 0}, "on_each_pair's_order": {"agree": 1, "disagree": 0}, "mean_difference": 0.01, "mean_absolute_difference_as_percent_of_the_mean_size": 0.5, "mean_absolute_difference_in_changes_between_members_as_percent_of_their_mean_size": 5.3}, "RPBE against HSE06": {"on_each_member's_sign": {"agree": 2, "disagree": 0}, "on_each_pair's_order": {"agree": 1, "disagree": 0}, "mean_difference": -0.145, "mean_absolute_difference_as_percent_of_the_mean_size": 7.8, "mean_absolute_difference_in_changes_between_members_as_percent_of_their_mean_size": 28.9}}}, {"quantity": "the reaction energy, in eV", "methods_and_checks": ["Plane-wave PAW DFT, with waves that fade out about a cutoff of 510 eV and end at 561, the one k-point (¼, ¼, ¼) and 0.01 eV of Gaussian smearing. A learned potential proposed each route, and r²SCAN and HSE06 each relaxed its ends and its elastic band, unless a member's note says otherwise. The other hybrids are single points on HSE06's path, and the other functionals on r²SCAN's. Each member has its own lowest route, so the partner atoms can differ, as well as what the series changes. A route has a start and an end. Each is this route's own local minimum, with the reactants or the products side by side, and their lowest form can lie well under it. A site alone was relaxed once from the clean stack's structure, with no search for lower forms. Against 10 measured activation energies of H₂'s reaction with dangling bonds and of the H's loss, with zero-point terms, HSE06 was 0.35 eV off on average (16% of their size). That missed our marks, but beat predicting no change between like cases. The others' mean misses were: HISS 0.36 eV (17%), r²SCAN 0.39 eV (18%). At the Si and Ge of a channel, its barriers counted from H₂ in the gas were on average 0.33 eV too low (21%), and its energies to free an H atom 0.48 eV too high (18%). Some of the measured barriers count from H₂ dissolved in the oxide, which could move that first error by 0.1 eV (6%) either way. Those are all in Si, SiGe, SiC or SiO₂, and no other material's, passivant's or step's energy was checked. On SiO₂ on Si(001) (model 3): The disorder of so small a cell leaves a built-in field of about 0.5 V/nm in the film, in HSE06, which shifts its levels with depth."], "members": [{"member": "a dangling bond on Si, backed by three O, at H113, 3.6 Å into the amorphous SiO₂ from interface 2, Si(001) under SiO₂", "HSE06": -0.39, "HISS": -0.4, "r²SCAN": -0.5, "r²SCAN+rVV10": -0.52, "RPBE": -0.38}, {"member": "a dangling bond on Si, backed by three Si (a centre of the Pb family), at H106, 0.9 Å into the Si from interface 1, Si(001) under SiO₂", "HSE06": -0.73, "HISS": -0.74, "r²SCAN": -0.81, "r²SCAN+rVV10": -0.81, "RPBE": -0.77}], "agreement": {"margin": 0.05, "all methods": {"on_each_member's_sign": {"agree": 2, "disagree": 0}, "on_each_pair's_order": {"agree": 1, "disagree": 0}}, "HISS against HSE06": {"on_each_member's_sign": {"agree": 2, "disagree": 0}, "on_each_pair's_order": {"agree": 1, "disagree": 0}, "mean_difference": -0.01, "mean_absolute_difference_as_percent_of_the_mean_size": 1.8, "mean_absolute_difference_in_changes_between_members_as_percent_of_their_mean_size": 0.0}, "r²SCAN against HSE06": {"on_each_member's_sign": {"agree": 2, "disagree": 0}, "on_each_pair's_order": {"agree": 1, "disagree": 0}, "mean_difference": -0.095, "mean_absolute_difference_as_percent_of_the_mean_size": 17.0, "mean_absolute_difference_in_changes_between_members_as_percent_of_their_mean_size": 8.8}, "r²SCAN+rVV10 against HSE06": {"on_each_member's_sign": {"agree": 2, "disagree": 0}, "on_each_pair's_order": {"agree": 1, "disagree": 0}, "mean_difference": -0.105, "mean_absolute_difference_as_percent_of_the_mean_size": 18.8, "mean_absolute_difference_in_changes_between_members_as_percent_of_their_mean_size": 14.7}, "RPBE against HSE06": {"on_each_member's_sign": {"agree": 2, "disagree": 0}, "on_each_pair's_order": {"agree": 1, "disagree": 0}, "mean_difference": -0.015, "mean_absolute_difference_as_percent_of_the_mean_size": 4.5, "mean_absolute_difference_in_changes_between_members_as_percent_of_their_mean_size": 14.7}}}, {"quantity": "the top's height over the separated reactants, with the site neutral, any molecule in the gas and any carrier at the band edge of Si, in eV", "methods_and_checks": ["Plane-wave PAW DFT, with waves that fade out about a cutoff of 510 eV and end at 561, the one k-point (¼, ¼, ¼) and 0.01 eV of Gaussian smearing. A learned potential proposed each route, and r²SCAN and HSE06 each relaxed its ends and its elastic band, unless a member's note says otherwise. The other hybrids are single points on HSE06's path, and the other functionals on r²SCAN's. Each member has its own lowest route, so the partner atoms can differ, as well as what the series changes. A route has a start and an end. Each is this route's own local minimum, with the reactants or the products side by side, and their lowest form can lie well under it. A site alone was relaxed once from the clean stack's structure, with no search for lower forms. Against 10 measured activation energies of H₂'s reaction with dangling bonds and of the H's loss, with zero-point terms, HSE06 was 0.35 eV off on average (16% of their size). That missed our marks, but beat predicting no change between like cases. The others' mean misses were: HISS 0.36 eV (17%), r²SCAN 0.39 eV (18%). At the Si and Ge of a channel, its barriers counted from H₂ in the gas were on average 0.33 eV too low (21%), and its energies to free an H atom 0.48 eV too high (18%). Some of the measured barriers count from H₂ dissolved in the oxide, which could move that first error by 0.1 eV (6%) either way. Those are all in Si, SiGe, SiC or SiO₂, and no other material's, passivant's or step's energy was checked. On SiO₂ on Si(001) (model 3): The disorder of so small a cell leaves a built-in field of about 0.5 V/nm in the film, in HSE06, which shifts its levels with depth."], "members": [{"member": "a dangling bond on Si, backed by three O, at H113, 3.6 Å into the amorphous SiO₂ from interface 2, Si(001) under SiO₂", "HSE06": 1.78, "HISS": 1.91, "r²SCAN": 1.5, "r²SCAN+rVV10": 1.24, "RPBE": 1.95}, {"member": "a dangling bond on Si, backed by three Si (a centre of the Pb family), at H106, 0.9 Å into the Si from interface 1, Si(001) under SiO₂", "HSE06": 1.71, "HISS": 1.77, "r²SCAN": 1.38, "r²SCAN+rVV10": 1.09, "RPBE": 2.09}], "agreement": {"margin": 0.05, "all methods": {"on_each_member's_sign": {"agree": 2, "disagree": 0}, "on_each_pair's_order": {"agree": 0, "disagree": 1}}, "HISS against HSE06": {"on_each_member's_sign": {"agree": 2, "disagree": 0}, "on_each_pair's_order": {"agree": 1, "disagree": 0}, "mean_difference": 0.095, "mean_absolute_difference_as_percent_of_the_mean_size": 5.4, "mean_absolute_difference_in_changes_between_members_as_percent_of_their_mean_size": 100.0}, "r²SCAN against HSE06": {"on_each_member's_sign": {"agree": 2, "disagree": 0}, "on_each_pair's_order": {"agree": 1, "disagree": 0}, "mean_difference": -0.305, "mean_absolute_difference_as_percent_of_the_mean_size": 17.5, "mean_absolute_difference_in_changes_between_members_as_percent_of_their_mean_size": 71.4}, "r²SCAN+rVV10 against HSE06": {"on_each_member's_sign": {"agree": 2, "disagree": 0}, "on_each_pair's_order": {"agree": 1, "disagree": 0}, "mean_difference": -0.58, "mean_absolute_difference_as_percent_of_the_mean_size": 33.2, "mean_absolute_difference_in_changes_between_members_as_percent_of_their_mean_size": 114.3}, "RPBE against HSE06": {"on_each_member's_sign": {"agree": 2, "disagree": 0}, "on_each_pair's_order": {"agree": 0, "disagree": 1}, "mean_difference": 0.275, "mean_absolute_difference_as_percent_of_the_mean_size": 15.8, "mean_absolute_difference_in_changes_between_members_as_percent_of_their_mean_size": 300.0}}}, {"quantity": "the reaction energy between the separated reactants and products, in eV", "methods_and_checks": ["Plane-wave PAW DFT, with waves that fade out about a cutoff of 510 eV and end at 561, the one k-point (¼, ¼, ¼) and 0.01 eV of Gaussian smearing. A learned potential proposed each route, and r²SCAN and HSE06 each relaxed its ends and its elastic band, unless a member's note says otherwise. The other hybrids are single points on HSE06's path, and the other functionals on r²SCAN's. Each member has its own lowest route, so the partner atoms can differ, as well as what the series changes. A route has a start and an end. Each is this route's own local minimum, with the reactants or the products side by side, and their lowest form can lie well under it. A site alone was relaxed once from the clean stack's structure, with no search for lower forms. Against 10 measured activation energies of H₂'s reaction with dangling bonds and of the H's loss, with zero-point terms, HSE06 was 0.35 eV off on average (16% of their size). That missed our marks, but beat predicting no change between like cases. The others' mean misses were: HISS 0.36 eV (17%), r²SCAN 0.39 eV (18%). At the Si and Ge of a channel, its barriers counted from H₂ in the gas were on average 0.33 eV too low (21%), and its energies to free an H atom 0.48 eV too high (18%). Some of the measured barriers count from H₂ dissolved in the oxide, which could move that first error by 0.1 eV (6%) either way. Those are all in Si, SiGe, SiC or SiO₂, and no other material's, passivant's or step's energy was checked. On SiO₂ on Si(001) (model 3): The disorder of so small a cell leaves a built-in field of about 0.5 V/nm in the film, in HSE06, which shifts its levels with depth."], "members": [{"member": "a dangling bond on Si, backed by three O, at H113, 3.6 Å into the amorphous SiO₂ from interface 2, Si(001) under SiO₂", "HSE06": -0.67, "HISS": -0.68, "r²SCAN": -0.87, "r²SCAN+rVV10": -1.03, "RPBE": -0.56}, {"member": "a dangling bond on Si, backed by three Si (a centre of the Pb family), at H106, 0.9 Å into the Si from interface 1, Si(001) under SiO₂", "HSE06": -0.36, "HISS": -0.4, "r²SCAN": -0.59, "r²SCAN+rVV10": -0.78, "RPBE": -0.15}], "agreement": {"margin": 0.05, "all methods": {"on_each_member's_sign": {"agree": 2, "disagree": 0}, "on_each_pair's_order": {"agree": 1, "disagree": 0}}, "HISS against HSE06": {"on_each_member's_sign": {"agree": 2, "disagree": 0}, "on_each_pair's_order": {"agree": 1, "disagree": 0}, "mean_difference": -0.025, "mean_absolute_difference_as_percent_of_the_mean_size": 4.9, "mean_absolute_difference_in_changes_between_members_as_percent_of_their_mean_size": 9.7}, "r²SCAN against HSE06": {"on_each_member's_sign": {"agree": 2, "disagree": 0}, "on_each_pair's_order": {"agree": 1, "disagree": 0}, "mean_difference": -0.215, "mean_absolute_difference_as_percent_of_the_mean_size": 41.7, "mean_absolute_difference_in_changes_between_members_as_percent_of_their_mean_size": 9.7}, "r²SCAN+rVV10 against HSE06": {"on_each_member's_sign": {"agree": 2, "disagree": 0}, "on_each_pair's_order": {"agree": 1, "disagree": 0}, "mean_difference": -0.39, "mean_absolute_difference_as_percent_of_the_mean_size": 75.7, "mean_absolute_difference_in_changes_between_members_as_percent_of_their_mean_size": 19.4}, "RPBE against HSE06": {"on_each_member's_sign": {"agree": 2, "disagree": 0}, "on_each_pair's_order": {"agree": 1, "disagree": 0}, "mean_difference": 0.16, "mean_absolute_difference_as_percent_of_the_mean_size": 31.1, "mean_absolute_difference_in_changes_between_members_as_percent_of_their_mean_size": 32.3}}}]}